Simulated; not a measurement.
{"formula": "Sc2RhSi2", "space_group": "P4/mbm", "property": "optical response and colour of a metal", "method": {"name": "r²SCAN", "program": "dft", "known_error": "In our tests on 21 metals, its reflectance near 633 nm missed the measured one by 4 percentage points in the median, but by 19 to 28 in copper, TiN and AuAl₂, and in an earlier test by 38 in VN."}, "notes": ["The spectrum is that of independent particles, without local fields or spin–orbit coupling. The free electrons' damping isn't calculated, but taken as 0.1 eV. The transitions between bands are smeared by 0.1 eV, and their lifetimes, which would smooth peaks and dips, are left out.", "A reflectance is a flat surface's at normal incidence, and the colour is that of its mirror reflection in daylight. They and ε are means over polarisations. The film is free-standing and has that mean ε, and the sunlight is AM1.5G. The sphere is far smaller than the wavelength, and a value for a range is a mean over photon energy. The dip is the lowest clear local minimum from 390 to 750 nm, and its place is only rough.", "The lowest plasmon is taken as the first energy at which ε₁ rises through zero with an ε₂ under 2, or under 5 if that zero is sharp. The strongest peak of energy loss can lie far higher. Over 8 eV ε₁ often grazes zero, so the plasmon can be many eV wide, and another zero could have counted. Its energy hasn't been tested against measurement."], "structure": {"cell": {"a": 6.316, "c": 4.151}, "sites": [["Sc", "4g", 0.1717, 0.6717, 0], ["Rh", "2b", 0, 0, 0.5], ["Si", "4h", 0.3648, 0.8648, 0.5]], "relaxed_in": "r²SCAN", "starting_structure": "a calculated one from the Alexandria database"}, "values": {"unscreened_plasma_energy_of_free_electrons_eV": 3.24, "least_unscreened_plasma_energy_over_polarisations_eV": 2.86, "polarisation_of_plasmon_and_onset": "along c", "lowest_plasmon_eV": 17.84, "interband_onset_eV": null, "reflectance_percent": {"450 nm": 50, "550 nm": 47, "633 nm": 44, "650 nm": 44}, "permittivity_at_633_nm": {"ε1": 9.9, "ε2": 15}, "dip_in_reflectance": {"wavelength_nm": 650, "reflectance_percent": 44}, "interband_ε2": {"0.5 eV": 31, "0.75 eV": 23, "1 eV": 19, "1.25 eV": 16, "1.5 eV": 16, "2 eV": 15, "3 eV": 12, "5 eV": 9.7}, "colour_CIELAB": {"L*": 74, "a*": 0, "b*": -3, "C*": 3}, "sunlight_absorbed_by_an_opaque_piece_percent": 51, "daylight_through_a_10_nm_film_percent": 23, "width_of_hyperbolic_range_eV": 0.0, "absorption_of_a_small_sphere_in_water_um2_per_um3": {"400 to 700 nm": 13, "700 to 1350 nm": 6.0}, "mean_interband_ε2_from_800_to_2500_nm": 20}, "ground_state": {"method": "r²SCAN", "program": "dft", "energy_above_hull_meV_per_atom": 20, "magnetic_order": "none"}, "notes_on_the_results": {"notes": ["The free electrons' plasma energy is 3.24 eV (2.9 across c and 3.9 along c). The plasmon is given for light polarised along c, where the crystal conducts best. That polarisation's ε₁ first rises through zero at 1.66 eV, but with an ε₂ of 11 that is too damped to count as a plasmon. The lowest zero that is sharp, or has little loss, is the plasmon at 17.84 eV.", "Up to 8 eV, the mean ε₂ of the transitions between bands has a local peak of 20 at 2.4 eV. For light polarised along c, the ε₂ of the transitions between bands is already over 1 at 0.3 eV, the lowest energy that is looked at, so no onset is given. A clear window, in which it stays under 1 just above the plasmon, is looked for only where the plasmon lies under 5 eV.", "At 633 nm, depending on the polarisation, it reflects 46% across c and 41% along c, a contrast of 5 points.", "The absorption of a small sphere of it in water has no strong, clear peak between 0.5 and 5 eV, but rises to 48 μm² per μm³ by 5 eV. The sphere's plasmon needs ε₁ near −3.5 and a small ε₂.", "From 2.64 eV to 4.12 eV, ε₁ is negative for one polarisation and positive for another, and that is the widest of several such stretches. But to count as hyperbolic it has to be larger in size than ε₂ in both, and no such range is 0.05 eV wide. Within that stretch it comes nearest at 2.88 eV, where ε is −5.1 + 18i across c and 6.0 + 7.7i along c."]}, "run_times": {"this_property": ["r²SCAN single point with independent-particle optics (10 atoms, 350 k-points, 175-point k-mesh for the optics, 128 bands, k·p interpolation between the k-points): 54 s on 4 vCPUs (AMD EPYC)."]}}